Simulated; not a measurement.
{"material": "amorphous SiO₂/largely crystalline HfO₂ with an oxide layer of 75% Mo and 25% Gd", "family": "dipole layers between amorphous silica and largely crystalline hafnia", "design": {"dopant": "Mo", "codopant": "Gd", "share": 25}, "added_cations_1e14_per_cm2": {"Gd": 1.81, "Mo": 5.44}, "method": "Learned potentials made this structure. NEP89 quenched the two films, and PET-MAD relaxed them, and then, with every mass set to 25 u, melted the middle of the stack at 5000 K, held it at 3200 K for 4.5 ps, cooled it to 1400 K in 9 ps and then to 100 K, and relaxed it. r²SCAN in VASP at 420 eV (PAW, Γ point, dipole correction) then relaxed it for up to 12 steps, towards 0.12 eV/Å. Atoms tagged 0 stayed where the potentials put them, and those tagged 2 moved as one body. A threshold shift is the vacuum step of a blank, which is the same stack with a layer of HfO₂, less this stack's. The learned potential is poor for open 4f shells, so it melted Y in place of Gd, and only the DFT relaxation tells the two apart. There Gd is trivalent, with its 4f electrons held in the core, so their levels are left out of the gap. Our DFT code has no PAW file of Eu, Gd or Yb with 4f in the core, so VASP calculated these cells. The undoped ones are our DFT code's.", "check_against_measurements": "This method missed its check: for six elements, differences between mean shifts were 0.32 V off, where 0.25 was allowed and predicting no change gives 0.44. That supports a large change's direction, and not its size. The other quantities are unchecked. Measured with Gd alone, in other stacks: about −0.35 V from a cap of unknown dose, though +0.11 V without the gate's silicon overlayer (Caraveo-Frescas et al., Applied Physics Letters, 2012). No measured shift was compared for Mo.", "limits": "There is no silicon channel, gate metal or fixed charge, and the layer was put at the interface by hand. The potentials have no explicit long-range electrostatics. PET-MAD's energies favour large dipoles more than r²SCAN's do, so it probably exaggerates differences between layers. The slab's free faces can set its gap. The melt's height is fixed by an assumed volume for each oxide, which the added thickness mostly repeats.", "note": "This is one small glass. Its step scatters from glass to glass by 0.6 to 1.2 V, depending on the layer, so only the mean of many is a prediction. A state's shares are of its weight inside VASP's PAW spheres, and another division would give other shares.", "zero_of_the_shifts": "The blank only adds HfO₂ to HfO₂, which should shift nothing, yet its vacuum step lies 0.26 ± 0.05 V from that of the stack with no layer, for an unknown cause. So the zero of these shifts is unsure by about that much, and those from the blank were mostly more negative than the measured ones.", "threshold_shift_of_all_cells_V": {"mean": -0.372, "standard_error": 0.076, "cells": 127, "mean_from_the_stack_with_no_layer": -0.111}, "r2SCAN": {"vacuum_step_hafnia_less_silica_eV": -1.212, "slab_gap_eV": 2.685, "highest_filled_state_shares": {"Si": 0.0, "O": 0.94, "Hf": 0.06, "Mo": 0.0, "Gd": 0.0}, "lowest_empty_state_shares": {"Si": 0.0, "O": 0.23, "Hf": 0.04, "Mo": 0.73, "Gd": 0.0}, "threshold_shift_V": -0.566, "largest_force_left_eV_per_angstrom": 0.37, "dopants": {"Gd": {"effective_coordination_number": 5.27, "oxygen_bond_angstrom": 2.264, "share_of_its_oxygens_on_Si": 0.5, "share_of_its_oxygens_on_Hf": 0.17}, "Mo": {"effective_coordination_number": 4.0, "oxygen_bond_angstrom": 1.783, "share_of_its_oxygens_on_Si": 0.12, "share_of_its_oxygens_on_Hf": 0.44}}, "Si_O_Si_bridges": 44, "oxygens_on_one_Si": 8, "O_O_bonds": 0}, "structure_from_the_learned_potentials": {"cell_angstrom": [10.5, 10.5, 31.0], "elements": "Si O O Si O O O O O O O O O O Si O O O O Si O Si O Si O O O Si O O Si O Si Si O O O O O Si O O Si Si Si Si Si O O O O O O Si Si O O O Si Si Si Si O O O O O O Si Si O O O O O Hf O O Hf Hf O O O Hf Hf O Hf O Hf O O Hf O O O O O O O O O O Hf Hf O Hf O Hf Hf Hf O O Hf O O O O O O O O Hf O O O O O O Hf O O Hf O Hf Hf O Hf O Hf Hf Hf O O O O O O O Mo Mo Mo Mo O O O Gd O O O O O O O O Mo O O O O Gd O Mo O", "tags": "01100000110010110111111101010010011001101110101111100110110000110000011012222112121222122211122222122121112111112111221112112121122211112221212211111111111111111111111111111", "positions_angstrom": [[5.218, 5.362, 8.218], [2.362, 5.228, 9.231], [8.981, 3.43, 9.376], [4.324, 3.213, 6.329], [1.137, 1.319, 6.144], [6.629, 0.207, 6.347], [0.399, 10.289, 8.299], [4.559, 6.758, 7.659], [1.703, 4.341, 13.65], [2.894, 2.528, 15.035], [2.836, 3.386, 5.687], [2.194, 7.564, 6.874], [0.998, 8.525, 10.21], [7.838, 1.337, 8.464], [2.445, 3.549, 9.344], [10.292, 5.611, 10.212], [4.456, 1.588, 6.457], [8.99, 9.1, 9.973], [5.153, 6.478, 12.242], [7.915, 0.914, 12.373], [5.21, 5.161, 9.8], [4.546, 9.66, 9.617], [4.053, 0.029, 10.886], [5.121, 3.654, 10.448], [0.028, 6.51, 5.726], [8.806, 10.037, 12.511], [10.154, 7.907, 7.88], [0.97, 7.829, 11.669], [5.563, 3.87, 5.453], [4.366, 4.037, 7.751], [4.991, 0.034, 12.219], [4.326, 9.26, 6.506], [7.028, 4.199, 6.154], [9.049, 5.032, 9.289], [9.85, 7.682, 12.011], [3.38, 8.829, 8.871], [7.637, 2.713, 6.363], [5.488, 8.453, 10.246], [6.483, 0.419, 11.757], [1.472, 2.885, 6.423], [4.972, 3.857, 12.03], [7.372, 7.884, 11.893], [5.709, 7.902, 11.764], [0.607, 7.782, 6.556], [1.328, 5.25, 10.509], [0.201, 0.11, 6.677], [8.713, 8.782, 11.543], [7.85, 5.695, 10.091], [9.8, 3.442, 15.435], [7.833, 1.685, 13.739], [1.613, 8.744, 12.818], [1.792, 2.91, 8.015], [9.182, 0.542, 6.366], [5.339, 5.055, 13.069], [7.93, 2.288, 9.753], [9.522, 5.233, 7.776], [6.44, 2.843, 10.051], [3.803, 2.876, 9.902], [10.381, 8.952, 9.112], [7.81, 1.194, 6.862], [5.103, 0.162, 6.899], [3.623, 8.076, 7.445], [1.461, 3.626, 10.7], [8.559, 1.637, 11.077], [5.194, 0.178, 8.506], [0.514, 9.245, 5.842], [6.644, 5.122, 7.45], [0.252, 3.848, 5.95], [9.777, 5.136, 6.188], [2.905, 4.099, 14.736], [1.694, 6.376, 11.63], [8.309, 4.967, 5.467], [7.109, 1.824, 21.561], [5.426, 8.436, 23.723], [5.427, 5.716, 23.538], [1.929, 6.971, 25.12], [1.928, 5.717, 23.538], [10.319, 8.848, 17.899], [8.734, 5.874, 21.456], [5.424, 1.716, 25.112], [7.25, 9.805, 21.871], [3.674, 0.422, 25.476], [0.709, 3.314, 18.108], [7.175, 9.553, 24.009], [0.176, 4.308, 24.026], [1.923, 3.191, 23.73], [3.421, 8.693, 20.163], [7.173, 2.863, 25.546], [8.923, 1.716, 25.114], [8.926, 3.194, 23.733], [1.911, 10.082, 19.828], [4.075, 1.031, 15.25], [3.796, 3.096, 17.909], [7.175, 8.117, 25.542], [1.919, 0.467, 23.525], [8.93, 5.722, 23.544], [8.923, 0.469, 23.525], [1.928, 8.438, 23.722], [1.865, 4.525, 19.876], [0.174, 2.862, 25.547], [5.424, 0.465, 23.524], [8.995, 2.104, 19.825], [3.676, 4.306, 24.018], [2.022, 0.77, 21.488], [0.151, 4.863, 21.78], [5.435, 5.633, 21.321], [3.677, 8.119, 25.541], [2.152, 5.779, 21.414], [7.19, 3.193, 19.995], [10.487, 3.471, 20.068], [5.365, 9.48, 20.122], [0.424, 2.001, 21.388], [5.427, 6.969, 25.121], [5.6, 4.35, 19.885], [3.699, 4.614, 21.969], [3.568, 9.745, 21.92], [7.173, 0.421, 25.481], [3.679, 5.674, 25.493], [5.76, 1.572, 19.501], [3.884, 6.962, 21.081], [1.574, 7.376, 15.419], [3.677, 9.554, 24.005], [7.221, 4.483, 21.892], [8.396, 0.4, 16.593], [7.177, 5.674, 25.499], [8.812, 4.628, 19.86], [8.927, 8.44, 23.731], [0.13, 9.869, 21.818], [8.907, 0.75, 21.392], [5.426, 3.19, 23.727], [0.184, 5.675, 25.502], [1.923, 1.716, 25.113], [7.482, 8.653, 18.071], [5.396, 0.636, 21.371], [7.246, 8.548, 20.172], [4.508, 0.55, 17.295], [0.178, 9.556, 24.007], [0.171, 0.421, 25.482], [8.929, 6.972, 25.127], [0.116, 8.866, 19.909], [7.176, 4.308, 24.024], [3.766, 8.332, 18.138], [3.674, 2.863, 25.542], [0.181, 8.118, 25.54], [0.774, 6.035, 17.904], [1.567, 7.522, 20.454], [9.576, 3.85, 12.597], [2.267, 4.738, 16.088], [1.821, 4.736, 17.883], [4.787, 6.88, 17.889], [8.771, 9.176, 16.942], [1.559, 8.908, 14.717], [9.789, 5.959, 14.124], [4.246, 4.845, 14.269], [3.581, 5.59, 18.203], [8.372, 5.764, 12.19], [3.703, 1.715, 21.293], [4.484, 0.989, 13.359], [0.191, 9.778, 15.27], [8.82, 9.953, 19.894], [7.008, 7.02, 21.534], [5.648, 2.179, 15.86], [5.073, 8.995, 12.77], [9.21, 7.467, 20.356], [5.202, 2.125, 17.821], [6.867, 4.998, 13.505], [5.965, 6.914, 19.259], [5.468, 6.809, 16.345], [6.943, 2.997, 17.841], [7.864, 2.302, 15.766], [8.54, 8.194, 15.587], [10.392, 4.347, 14.046], [3.036, 9.794, 15.242]]}, "structure_after_r2SCAN": {"cell_angstrom": [10.5, 10.5, 31.0], "elements": "Si O O Si O O O O O O O O O O Si O O O O Si O Si O Si O O O Si O O Si O Si Si O O O O O Si O O Si Si Si Si Si O O O O O O Si Si O O O Si Si Si Si O O O O O O Si Si O O O O O Hf O O Hf Hf O O O Hf Hf O Hf O Hf O O Hf O O O O O O O O O O Hf Hf O Hf O Hf Hf Hf O O Hf O O O O O O O O Hf O O O O O O Hf O O Hf O Hf Hf O Hf O Hf Hf Hf O O O O O O O Mo Mo Mo Mo O O O Gd O O O O O O O O Mo O O O O Gd O Mo O", "tags": "01100000110010110111111101010010011001101110101111100110110000110000011012222112121222122211122222122121112111112111221112112121122211112221212211111111111111111111111111111", "positions_angstrom": [[5.218, 5.362, 8.218], [2.344, 5.244, 9.214], [8.93, 3.468, 9.386], [4.324, 3.213, 6.329], [1.137, 1.319, 6.144], [6.629, 0.207, 6.347], [0.399, 10.289, 8.299], [4.559, 6.758, 7.659], [1.838, 4.473, 13.758], [2.977, 2.628, 15.166], [2.836, 3.386, 5.687], [2.194, 7.564, 6.874], [1.008, 8.55, 10.216], [7.838, 1.337, 8.464], [2.423, 3.565, 9.349], [10.27, 5.639, 10.208], [4.456, 1.588, 6.457], [9.002, 9.124, 9.983], [5.248, 6.482, 12.267], [7.946, 0.968, 12.404], [5.208, 5.164, 9.802], [4.543, 9.672, 9.634], [4.082, 0.053, 10.917], [5.112, 3.67, 10.476], [0.028, 6.51, 5.726], [8.836, 10.088, 12.528], [10.154, 7.907, 7.88], [1.001, 7.874, 11.689], [5.563, 3.87, 5.453], [4.366, 4.037, 7.751], [4.997, 0.06, 12.276], [4.326, 9.26, 6.506], [7.028, 4.199, 6.154], [9.023, 5.066, 9.28], [9.883, 7.738, 12.029], [3.38, 8.829, 8.871], [7.637, 2.713, 6.363], [5.495, 8.468, 10.254], [6.492, 0.473, 11.847], [1.472, 2.885, 6.423], [4.987, 3.888, 12.061], [7.404, 7.934, 11.902], [5.747, 7.922, 11.771], [0.607, 7.782, 6.556], [1.31, 5.28, 10.496], [0.201, 0.11, 6.677], [8.741, 8.83, 11.564], [7.835, 5.758, 10.076], [9.934, 3.567, 15.501], [7.925, 1.77, 13.758], [1.658, 8.764, 12.853], [1.792, 2.91, 8.015], [9.182, 0.542, 6.366], [5.408, 5.064, 13.108], [7.909, 2.297, 9.753], [9.522, 5.233, 7.776], [6.41, 2.827, 10.064], [3.78, 2.913, 9.932], [10.381, 8.952, 9.112], [7.81, 1.194, 6.862], [5.103, 0.162, 6.899], [3.623, 8.076, 7.445], [1.431, 3.656, 10.695], [8.557, 1.662, 11.076], [5.194, 0.178, 8.506], [0.514, 9.245, 5.842], [6.644, 5.122, 7.45], [0.252, 3.848, 5.95], [9.777, 5.136, 6.188], [3.013, 4.205, 14.868], [1.687, 6.399, 11.621], [8.309, 4.967, 5.467], [7.226, 2.105, 21.683], [5.565, 8.746, 23.901], [5.566, 6.026, 23.717], [2.068, 7.281, 25.298], [2.067, 6.027, 23.717], [10.477, 9.1, 18.128], [8.86, 6.134, 21.639], [5.563, 2.026, 25.29], [7.392, 10.104, 22.066], [3.813, 0.732, 25.655], [0.876, 3.538, 18.319], [7.314, 9.863, 24.187], [0.315, 4.618, 24.204], [2.062, 3.501, 23.908], [3.552, 8.97, 20.37], [7.311, 3.173, 25.724], [9.062, 2.026, 25.292], [9.064, 3.504, 23.911], [2.043, 10.346, 20.033], [4.15, 1.141, 15.388], [3.973, 3.372, 18.035], [7.314, 8.427, 25.72], [2.058, 0.777, 23.703], [9.069, 6.032, 23.723], [9.061, 0.779, 23.704], [2.067, 8.748, 23.9], [1.976, 4.85, 20.046], [0.312, 3.172, 25.726], [5.563, 0.775, 23.702], [9.136, 2.392, 20.018], [3.814, 4.616, 24.197], [2.151, 1.049, 21.675], [0.281, 5.146, 21.961], [5.58, 5.9, 21.498], [3.816, 8.429, 25.719], [2.295, 6.062, 21.592], [7.322, 3.446, 20.097], [10.626, 3.761, 20.244], [5.508, 9.746, 20.342], [0.576, 2.294, 21.55], [5.566, 7.279, 25.299], [5.775, 4.636, 20.049], [3.842, 4.914, 22.151], [3.701, 10.022, 22.11], [7.311, 0.731, 25.659], [3.818, 5.984, 25.672], [5.817, 1.829, 19.664], [4.028, 7.216, 21.211], [1.701, 7.436, 15.454], [3.816, 9.864, 24.183], [7.355, 4.77, 22.088], [8.549, 0.53, 16.619], [7.316, 5.984, 25.677], [8.942, 4.895, 20.038], [9.066, 8.75, 23.909], [0.271, 10.171, 22.019], [9.038, 1.047, 21.578], [5.565, 3.5, 23.905], [0.323, 5.985, 25.68], [2.061, 2.026, 25.291], [7.631, 8.946, 18.302], [5.526, 0.914, 21.557], [7.39, 8.824, 20.392], [4.508, 0.765, 17.439], [0.316, 9.866, 24.185], [0.31, 0.731, 25.66], [9.068, 7.282, 25.305], [0.257, 9.149, 20.138], [7.314, 4.618, 24.202], [3.94, 8.613, 18.373], [3.812, 3.173, 25.72], [0.32, 8.428, 25.719], [0.91, 6.258, 17.975], [1.708, 7.809, 20.675], [9.718, 3.907, 12.652], [2.431, 4.871, 16.231], [1.978, 4.97, 18.029], [4.94, 7.151, 18.097], [8.94, 9.352, 17.147], [1.688, 8.977, 14.761], [9.88, 6.063, 14.134], [4.366, 4.901, 14.353], [3.693, 5.876, 18.365], [8.428, 5.774, 12.189], [3.837, 1.979, 21.493], [4.512, 0.948, 13.488], [0.322, 9.833, 15.339], [8.972, 10.236, 20.111], [7.143, 7.29, 21.72], [5.744, 2.255, 15.953], [5.085, 9.0, 12.773], [9.354, 7.752, 20.591], [5.307, 2.301, 17.955], [6.94, 4.977, 13.534], [6.141, 7.183, 19.445], [5.591, 7.133, 16.535], [7.056, 3.152, 17.955], [7.955, 2.438, 15.798], [8.727, 8.22, 15.908], [10.518, 4.459, 14.1], [3.141, 9.881, 15.337]]}, "run_times": ["melt and quench of 2 cells with the learned potential PET-MAD, 64 runs (173 atoms): 2,677 to 6,083 s each on 4 vCPUs (AMD EPYC, Intel Xeon).", "r²SCAN relaxation in VASP, 128 runs (173 atoms): 1,698 to 10,120 s each on 16 vCPUs (AMD EPYC, Intel Xeon).", "HSE06 single point in VASP, 4 runs (173 atoms): 1,449 to 2,208 s each on 16 vCPUs (AMD EPYC, Intel Xeon)."]}